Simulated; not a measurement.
{"material": "Al₀.₈₇₅Ga₀.₁₂₅N/Al₀.₆₂₅Ga₀.₃₇₅N on AlN(0001)", "family": "junctions of wurtzite nitrides and oxides", "design": {"substrate": "AlN", "face": "0001", "first": "Al0.875Ga0.125N", "second": "Al0.625Ga0.375N"}, "junction": "Al₀.₈₇₅Ga₀.₁₂₅N/Al₀.₆₂₅Ga₀.₃₇₅N on AlN(0001)", "substrate": "AlN", "face": "0001", "method": "VASP. Each layer is strained to the substrate's lattice and relaxed in r²SCAN+rVV10. Its band edges are HSE06's, plus the shift that spin–orbit coupling gives the valence edge in r²SCAN. A superlattice of the two, relaxed in r²SCAN, lines them up. An alloy's conduction edge is the centre of its lowest unfolded valley.", "check_against_measurements": {"summary": "Against ten measured wurtzite junctions, all with GaN or ZnO as one side, changes in the barrier for holes were worse than predicting none. That comes from ScAlN on GaN, which missed a second-hand value (Jin et al., 2020, as quoted by Lonergan et al., 2026) by 0.79 eV. Our DFT code gives the same barrier within 0.01, and the cause is unchecked. Scandium was left out of these rules after that was seen. The other nine missed by 0.07 on average, where their measured barriers average only 0.11 and none is over 0.25, so they miss the bar too. Of four barriers for electrons, two came out at about half the measured value, and one at over twice it. Larger barriers are unchecked, and the gaps weren't scored.", "properties": {"barrier for electrons": {"bar": "missed, with only four measured junctions against the six needed, which were 0.18 eV off on barriers that average 0.33", "least_change_taken_as_resolved": "0.35 eV"}, "barrier for holes": {"bar": "missed, with an error in a change of 0.25 eV, or 0.09 without one junction with scandium, where predicting no change has 0.17 and the bar is half of that", "least_change_taken_as_resolved": "0.35 eV"}}, "failed": {"barrier for holes, counting one junction with scandium, which was then left out of the family": "an error in a change of 0.25 eV, against a bar of 0.09 and 0.17 for predicting no change"}}, "limits": "The atoms are at rest and the interfaces abrupt. Each layer is taken as coherent and uniform, whether or not it could be grown so. This method's gaps are mostly too small, by up to about 0.3 eV in cubic III–V compounds, 0.5 in cubic II–VI ones and 0.9 in ZnO, so it can close a narrow gap that is really open. On this polar face the layers' polarisation gives them fields. The barriers are the steps at the interfaces, without those. An alloy's small cell can split its top valence bands without any strain, which lifts its valence edge. The small cell also mixes the valleys, so the conduction edge can lie 0.3 eV above the cell's lowest level, and is then uncertain by about 0.1. The line-up is the mean over two cuts of the alloy's cell, of which the first is shown.", "definition": "A barrier is the step in energy that a carrier meets in passing from the first layer into the second, as the mean of the superlattice's two interfaces. For electrons it is the second layer's conduction edge less the first's, and for holes the first layer's valence edge less the second's.", "barriers_eV": {"HSE06": {"electrons": -0.386, "holes": -0.25}, "HSE06 with spin–orbit coupling": {"electrons": -0.386, "holes": -0.248}}, "alignment_as_calculated": "of type I, with both carriers in the second layer, though its smaller barrier is near enough to zero for the method's error to change the type", "fields_along_0001_in_the_superlattices_layers_MV_per_cm": [1.6, -1.8], "first_layer": {"material": "Al0.875Ga0.125N", "cell": "one special quasirandom structure of 32 atoms", "unstrained_a_by_Vegards_law_A": 3.112, "mean_strain_in_plane_percent": -0.32, "strain_along_growth_axis_percent": 0.25, "mean_tensile_stress_in_plane_GPa": -1.5, "mean_bond_lengths_A": {"Al–N": 1.886, "Ga–N": 1.937}, "band_gap_eV": {"HSE06": 5.328, "HSE06 with spin–orbit coupling": 5.327}, "HSE06_valleys_above_conduction_edge_eV": {"Γ": [0.0], "U": [0.86, 0.86, 0.86], "K": [1.01], "M": [1.7, 1.74, 1.7]}, "r2SCAN_splitting_of_top_two_valence_bands_by_strain_and_the_cells_low_symmetry_eV": 0.08, "structure_before_relaxing": {"cell_A": [[6.204, 0.0, 0.0], [-3.102, 5.373, 0.0], [0.0, 0.0, 10.011]], "symbols": ["Al", "N", "Al", "N", "Al", "N", "Al", "N", "Al", "N", "Al", "N", "Al", "N", "Al", "N", "Al", "N", "Al", "N", "Al", "N", "Ga", "N", "Al", "N", "Al", "N", "Ga", "N", "Al", "N"], "positions_A": [[-0.0, 1.791, 1.251], [-0.0, 1.791, 3.129], [1.551, 0.895, 3.754], [1.551, 0.895, 0.626], [-0.0, 1.791, 6.257], [-0.0, 1.791, 8.134], [1.551, 0.895, 8.76], [1.551, 0.895, 5.631], [-1.551, 4.477, 1.251], [-1.551, 4.477, 3.129], [-0.0, 3.582, 3.754], [-0.0, 3.582, 0.626], [-1.551, 4.477, 6.257], [-1.551, 4.477, 8.134], [-0.0, 3.582, 8.76], [-0.0, 3.582, 5.631], [3.102, 1.791, 1.251], [3.102, 1.791, 3.129], [4.653, 0.895, 3.754], [4.653, 0.895, 0.626], [3.102, 1.791, 6.257], [3.102, 1.791, 8.134], [4.653, 0.895, 8.76], [4.653, 0.895, 5.631], [1.551, 4.477, 1.251], [1.551, 4.477, 3.129], [3.102, 3.582, 3.754], [3.102, 3.582, 0.626], [1.551, 4.477, 6.257], [1.551, 4.477, 8.134], [3.102, 3.582, 8.76], [3.102, 3.582, 5.631]]}, "structure_after_relaxing": {"cell_A": [[6.204, 0.0, 0.0], [-3.102, 5.373, 0.0], [0.0, 0.0, 10.017]], "symbols": ["Al", "N", "Al", "N", "Al", "N", "Al", "N", "Al", "N", "Al", "N", "Al", "N", "Al", "N", "Al", "N", "Al", "N", "Al", "N", "Ga", "N", "Al", "N", "Al", "N", "Ga", "N", "Al", "N"], "positions_A": [[0.008, 1.793, 1.251], [0.006, 1.791, 3.143], [1.551, 0.893, 3.743], [1.551, 0.896, 0.635], [0.003, 1.792, 6.236], [0.034, 1.812, 8.132], [1.551, 0.895, 8.751], [1.551, 0.892, 5.644], [-1.551, 4.479, 1.239], [-1.551, 4.481, 3.133], [-0.004, 3.581, 3.732], [-0.002, 3.58, 0.645], [-1.551, 4.478, 6.247], [-1.551, 4.477, 8.154], [-0.007, 3.579, 8.763], [-0.037, 3.564, 5.622], [3.094, 1.793, 1.251], [3.096, 1.791, 3.143], [4.653, 0.898, 3.729], [4.653, 0.898, 0.707], [3.099, 1.792, 6.236], [3.068, 1.812, 8.132], [4.653, 0.904, 8.773], [4.653, 0.935, 5.626], [1.551, 4.47, 1.249], [1.551, 4.474, 3.148], [3.106, 3.581, 3.732], [3.104, 3.58, 0.645], [1.551, 4.475, 6.242], [1.551, 4.44, 8.191], [3.109, 3.579, 8.763], [3.139, 3.564, 5.622]]}}, "second_layer": {"material": "Al0.625Ga0.375N", "cell": "one special quasirandom structure of 32 atoms", "unstrained_a_by_Vegards_law_A": 3.132, "mean_strain_in_plane_percent": -0.96, "strain_along_growth_axis_percent": 0.65, "mean_tensile_stress_in_plane_GPa": -4.4, "mean_bond_lengths_A": {"Al–N": 1.884, "Ga–N": 1.933}, "band_gap_eV": {"HSE06": 4.692, "HSE06 with spin–orbit coupling": 4.692}, "HSE06_valleys_above_conduction_edge_eV": {"Γ": [0.0], "U": [1.19, 1.21, 1.19], "K": [1.5], "M": [2.11, 2.19, 2.11]}, "r2SCAN_splitting_of_top_two_valence_bands_by_strain_and_the_cells_low_symmetry_eV": 0.086, "structure_before_relaxing": {"cell_A": [[6.204, 0.0, 0.0], [-3.102, 5.373, 0.0], [0.0, 0.0, 10.156]], "symbols": ["Al", "N", "Al", "N", "Al", "N", "Ga", "N", "Al", "N", "Ga", "N", "Ga", "N", "Al", "N", "Al", "N", "Al", "N", "Al", "N", "Ga", "N", "Al", "N", "Ga", "N", "Ga", "N", "Al", "N"], "positions_A": [[-0.0, 1.791, 1.27], [-0.0, 1.791, 3.174], [1.551, 0.895, 3.809], [1.551, 0.895, 0.635], [-0.0, 1.791, 6.348], [-0.0, 1.791, 8.252], [1.551, 0.895, 8.887], [1.551, 0.895, 5.713], [-1.551, 4.477, 1.27], [-1.551, 4.477, 3.174], [-0.0, 3.582, 3.809], [-0.0, 3.582, 0.635], [-1.551, 4.477, 6.348], [-1.551, 4.477, 8.252], [-0.0, 3.582, 8.887], [-0.0, 3.582, 5.713], [3.102, 1.791, 1.27], [3.102, 1.791, 3.174], [4.653, 0.895, 3.809], [4.653, 0.895, 0.635], [3.102, 1.791, 6.348], [3.102, 1.791, 8.252], [4.653, 0.895, 8.887], [4.653, 0.895, 5.713], [1.551, 4.477, 1.27], [1.551, 4.477, 3.174], [3.102, 3.582, 3.809], [3.102, 3.582, 0.635], [1.551, 4.477, 6.348], [1.551, 4.477, 8.252], [3.102, 3.582, 8.887], [3.102, 3.582, 5.713]]}, "structure_after_relaxing": {"cell_A": [[6.204, 0.0, 0.0], [-3.102, 5.373, 0.0], [0.0, 0.0, 10.164]], "symbols": ["Al", "N", "Al", "N", "Al", "N", "Ga", "N", "Al", "N", "Ga", "N", "Ga", "N", "Al", "N", "Al", "N", "Al", "N", "Al", "N", "Ga", "N", "Al", "N", "Ga", "N", "Ga", "N", "Al", "N"], "positions_A": [[0.0, 1.791, 1.277], [0.0, 1.751, 3.165], [1.551, 0.898, 3.792], [1.551, 0.901, 0.69], [-0.0, 1.784, 6.332], [-0.0, 1.829, 8.224], [1.551, 0.906, 8.906], [1.551, 0.931, 5.697], [-1.551, 4.474, 1.25], [-1.551, 4.517, 3.137], [-0.0, 3.582, 3.792], [0.0, 3.573, 0.646], [-1.551, 4.483, 6.366], [-1.551, 4.441, 8.319], [0.0, 3.573, 8.91], [0.0, 3.547, 5.73], [3.102, 1.791, 1.277], [3.102, 1.751, 3.165], [4.653, 0.898, 3.792], [4.653, 0.901, 0.69], [3.102, 1.784, 6.332], [3.102, 1.829, 8.224], [4.653, 0.906, 8.906], [4.653, 0.931, 5.697], [1.551, 4.474, 1.25], [1.551, 4.517, 3.137], [3.102, 3.582, 3.792], [3.102, 3.573, 0.646], [1.551, 4.483, 6.366], [1.551, 4.441, 8.319], [3.102, 3.573, 8.91], [3.102, 3.547, 5.73]]}}, "superlattice_before_relaxing": {"cell_A": [[6.204, 0.0, 0.0], [-3.102, 5.373, 0.0], [0.0, 0.0, 30.272]], "symbols": ["Al", "N", "Al", "N", "Al", "N", "Al", "N", "Al", "N", "Al", "N", "Al", "N", "Al", "N", "Al", "N", "Al", "N", "Al", "N", "Ga", "N", "Al", "N", "Al", "N", "Ga", "N", "Al", "N", "Al", "N", "Al", "N", "Al", "N", "Al", "N", "Al", "N", "Al", "N", "Al", "N", "Al", "N", "Al", "N", "Al", "N", "Al", "N", "Ga", "N", "Al", "N", "Ga", "N", "Ga", "N", "Al", "N", "Al", "N", "Al", "N", "Al", "N", "Ga", "N", "Al", "N", "Ga", "N", "Ga", "N", "Al", "N", "Al", "N", "Al", "N", "Al", "N", "Ga", "N", "Al", "N", "Al", "N", "Al", "N", "Ga", "N"], "positions_A": [[0.008, 1.793, 1.251], [0.006, 1.791, 3.143], [1.551, 0.893, 3.743], [1.551, 0.896, 0.635], [0.003, 1.792, 6.236], [0.034, 1.812, 8.132], [1.551, 0.895, 8.751], [1.551, 0.892, 5.644], [-1.551, 4.479, 1.239], [-1.551, 4.481, 3.133], [-0.004, 3.581, 3.732], [-0.002, 3.58, 0.645], [-1.551, 4.478, 6.247], [-1.551, 4.477, 8.154], [-0.007, 3.579, 8.763], [-0.037, 3.564, 5.622], [3.094, 1.793, 1.251], [3.096, 1.791, 3.143], [4.653, 0.898, 3.729], [4.653, 0.898, 0.707], [3.099, 1.792, 6.236], [3.068, 1.812, 8.132], [4.653, 0.904, 8.773], [4.653, 0.935, 5.626], [1.551, 4.47, 1.249], [1.551, 4.474, 3.148], [3.106, 3.581, 3.732], [3.104, 3.58, 0.645], [1.551, 4.475, 6.242], [1.551, 4.44, 8.191], [3.109, 3.579, 8.763], [3.139, 3.564, 5.622], [0.008, 1.793, 11.269], [0.006, 1.791, 13.161], [1.551, 0.893, 13.761], [1.551, 0.896, 10.652], [-1.551, 4.479, 11.256], [-1.551, 4.481, 13.151], [-0.004, 3.581, 13.75], [-0.002, 3.58, 10.662], [3.094, 1.793, 11.269], [3.096, 1.791, 13.161], [4.653, 0.898, 13.746], [4.653, 0.898, 10.724], [1.551, 4.47, 11.266], [1.551, 4.474, 13.165], [3.106, 3.581, 13.75], [3.104, 3.58, 10.662], [0.0, 1.791, 16.303], [0.0, 1.751, 18.191], [1.551, 0.898, 18.818], [1.551, 0.901, 15.716], [0.0, 1.784, 21.358], [0.0, 1.829, 23.25], [1.551, 0.906, 23.932], [1.551, 0.931, 20.723], [-1.551, 4.474, 16.276], [-1.551, 4.517, 18.163], [-0.0, 3.582, 18.818], [0.0, 3.573, 15.672], [-1.551, 4.483, 21.392], [-1.551, 4.441, 23.345], [0.0, 3.573, 23.936], [0.0, 3.547, 20.756], [3.102, 1.791, 16.303], [3.102, 1.751, 18.191], [4.653, 0.898, 18.818], [4.653, 0.901, 15.716], [3.102, 1.784, 21.358], [3.102, 1.829, 23.25], [4.653, 0.906, 23.932], [4.653, 0.931, 20.723], [1.551, 4.474, 16.276], [1.551, 4.517, 18.163], [3.102, 3.582, 18.818], [3.102, 3.573, 15.672], [1.551, 4.483, 21.392], [1.551, 4.441, 23.345], [3.102, 3.573, 23.936], [3.102, 3.547, 20.756], [0.0, 1.791, 26.467], [0.0, 1.751, 28.355], [1.551, 0.898, 28.982], [1.551, 0.901, 25.88], [-1.551, 4.474, 26.44], [-1.551, 4.517, 28.327], [-0.0, 3.582, 28.982], [0.0, 3.573, 25.836], [3.102, 1.791, 26.467], [3.102, 1.751, 28.355], [4.653, 0.898, 28.982], [4.653, 0.901, 25.88], [1.551, 4.474, 26.44], [1.551, 4.517, 28.327], [3.102, 3.582, 28.982], [3.102, 3.573, 25.836]]}, "superlattice_after_relaxing": {"cell_A": [[6.204, 0.0, 0.0], [-3.102, 5.373, 0.0], [0.0, 0.0, 30.272]], "symbols": ["Al", "N", "Al", "N", "Al", "N", "Al", "N", "Al", "N", "Al", "N", "Al", "N", "Al", "N", "Al", "N", "Al", "N", "Al", "N", "Ga", "N", "Al", "N", "Al", "N", "Ga", "N", "Al", "N", "Al", "N", "Al", "N", "Al", "N", "Al", "N", "Al", "N", "Al", "N", "Al", "N", "Al", "N", "Al", "N", "Al", "N", "Al", "N", "Ga", "N", "Al", "N", "Ga", "N", "Ga", "N", "Al", "N", "Al", "N", "Al", "N", "Al", "N", "Ga", "N", "Al", "N", "Ga", "N", "Ga", "N", "Al", "N", "Al", "N", "Al", "N", "Al", "N", "Ga", "N", "Al", "N", "Al", "N", "Al", "N", "Ga", "N"], "positions_A": [[0.001, 1.781, 1.233], [0.002, 1.785, 3.131], [1.551, 0.894, 3.742], [1.551, 0.892, 0.614], [0.004, 1.792, 6.244], [0.034, 1.812, 8.14], [1.551, 0.894, 8.764], [1.551, 0.893, 5.643], [-1.551, 4.485, 1.247], [-1.551, 4.482, 3.136], [-0.004, 3.579, 3.728], [0.001, 3.582, 0.679], [-1.551, 4.477, 6.249], [-1.551, 4.476, 8.159], [-0.007, 3.579, 8.776], [-0.037, 3.561, 5.62], [3.101, 1.781, 1.233], [3.1, 1.785, 3.131], [4.653, 0.899, 3.738], [4.653, 0.892, 0.619], [3.098, 1.792, 6.244], [3.068, 1.812, 8.14], [4.653, 0.904, 8.785], [4.653, 0.935, 5.632], [1.551, 4.484, 1.252], [1.551, 4.48, 3.148], [3.106, 3.579, 3.728], [3.101, 3.582, 0.679], [1.551, 4.472, 6.25], [1.551, 4.438, 8.2], [3.109, 3.579, 8.776], [3.139, 3.561, 5.62], [0.007, 1.794, 11.288], [0.004, 1.793, 13.18], [1.551, 0.896, 13.778], [1.551, 0.895, 10.668], [-1.551, 4.477, 11.279], [-1.551, 4.477, 13.177], [-0.0, 3.581, 13.782], [-0.003, 3.58, 10.675], [3.095, 1.794, 11.288], [3.098, 1.793, 13.18], [4.653, 0.896, 13.768], [4.653, 0.897, 10.737], [1.551, 4.469, 11.284], [1.551, 4.473, 13.181], [3.102, 3.581, 13.782], [3.105, 3.58, 10.675], [-0.001, 1.786, 16.272], [-0.0, 1.75, 18.171], [1.551, 0.901, 18.802], [1.551, 0.897, 15.668], [-0.0, 1.786, 21.348], [0.0, 1.83, 23.247], [1.551, 0.907, 23.928], [1.551, 0.934, 20.714], [-1.551, 4.482, 16.268], [-1.551, 4.522, 18.156], [0.0, 3.581, 18.797], [-0.001, 3.58, 15.677], [-1.551, 4.484, 21.378], [-1.551, 4.441, 23.341], [0.0, 3.574, 23.93], [0.0, 3.548, 20.745], [3.103, 1.786, 16.272], [3.102, 1.75, 18.171], [4.653, 0.901, 18.803], [4.653, 0.898, 15.662], [3.102, 1.786, 21.348], [3.102, 1.83, 23.247], [4.653, 0.907, 23.928], [4.653, 0.934, 20.714], [1.551, 4.483, 16.265], [1.551, 4.522, 18.154], [3.102, 3.581, 18.798], [3.103, 3.58, 15.677], [1.551, 4.484, 21.379], [1.551, 4.441, 23.341], [3.102, 3.574, 23.93], [3.102, 3.548, 20.745], [-0.0, 1.793, 26.47], [-0.001, 1.753, 28.366], [1.551, 0.894, 28.983], [1.551, 0.902, 25.886], [-1.551, 4.473, 26.438], [-1.551, 4.513, 28.331], [0.0, 3.583, 28.995], [0.0, 3.573, 25.837], [3.102, 1.793, 26.47], [3.103, 1.753, 28.366], [4.653, 0.894, 28.983], [4.653, 0.901, 25.886], [1.551, 4.473, 26.438], [1.551, 4.514, 28.331], [3.102, 3.583, 28.995], [3.102, 3.573, 25.837]]}, "run_times": ["r²SCAN+rVV10 relaxation of a strained layer in VASP, 2 runs (32 atoms): 736 to 875 s each on 16 vCPUs (AMD EPYC, Intel Xeon).", "r²SCAN and HSE06 levels of a strained layer in VASP, 2 runs (32 atoms): 827 to 1,803 s each on 16 vCPUs (AMD EPYC, Intel Xeon).", "r²SCAN levels of a strained layer, without and with spin–orbit coupling, in VASP, 2 runs (32 atoms): 411 to 700 s each on 16 vCPUs (AMD EPYC, Intel Xeon).", "r²SCAN relaxation of the superlattice in VASP, 2 runs (96 atoms): 755 to 767 s each on 60 vCPUs (AMD EPYC)."]}